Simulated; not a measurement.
{"formula": "NaCl", "space_group": "Fm-3m", "property": "relaxed structure and ground state", "method": {"name": "vdW-DF-cx", "program": "VASP 6.6.1", "in_general": "The crystal is relaxed with density functional theory in VASP, a plane-wave PAW code, using vdW-DF-cx, a nonlocal van der Waals functional, with spin. DFT starts from a learned potential's guess (PET-MAD or PET-OMat) where that lies near the starting structure, and from the starting structure too where the guess goes far. A few collinear magnetic orders are tried wherever a moment survives, and the relaxation keeps the starting symmetry unless such an order lowers it. All this is at 0 K, for perfectly ordered crystals, without zero-point energy, spin–orbit coupling or a Hubbard U. VASP gives the energies, forces and stresses, and our own optimiser moves the atoms and the cell, with the stress corrected for the finite cutoff."}, "values": {"volume_Å3_per_atom": 22.61, "density_g_per_cm3": 2.15, "formation_energy_eV_per_atom": -1.965, "band_gap_eV": 5.19, "least_direct_gap_eV": 5.19, "magnetic_order": "none"}, "structure": {"cell": {"a": 5.656}, "sites": [["Na", "4a", 0, 0, 0], ["Cl", "4b", 0.5, 0.5, 0.5]], "relaxed_in": "vdW-DF-cx", "starting_structure": "a measured one from the Crystallography Open Database", "before_relaxation": {"space_group": "Fm-3m", "cell": {"a": 5.639}, "sites": [["Na", "4a", 0, 0, 0], ["Cl", "4b", 0.5, 0.5, 0.5]]}}, "measured": ["Measured at 295 K: a = 5.639 Å (Jürgens et al., Inorganic Chemistry, 2000; COD 4300180). The relaxed volume is 0.9% larger."], "notes_on_the_results": {"notes": ["Relaxed NaCl: space group Fm-3m, 2 atoms in the primitive cell, 22.61 Å³ per atom, 2.15 g/cm³", "Neighbours: Na has 6 Cl at 2.83 Å [NaCl₆ octahedron]. Cl has 6 Na at 2.83 Å. The shortest Na–Na distance is 4.00 Å.", "Formation energy: −1.965 eV per atom, from bcc Na (space group Im-3m) and Cl₂ molecules.", "Magnetism: no moments survive from a start with parallel spins.", "Band gap (vdW-DF-cx): 5.19 eV, direct, at Γ."]}, "run_times": {"this_calculation": ["VASP, vdW-DF-cx single point, 2 runs (2 atoms): 7 s (432 k-points) and 8 s (5×5×5 k-mesh, spin-polarised, light settings) on 16 vCPUs (AMD EPYC).", "The learned potential PET-OMat, finite-difference Hessian to precondition DFT's relaxation (2 atoms): 16 s on 4 vCPUs (AMD EPYC).", "VASP, vdW-DF-cx relaxation (2 atoms, 5×5×5 k-mesh, 2 steps): 15 s on 16 vCPUs (AMD EPYC).", "VASP, vdW-DF-cx single point with band energies (2 atoms, 6×6×6 k-mesh, bands at 70 k-points): 12 s on 16 vCPUs (AMD EPYC).", "Together these used 12 vCPU-minutes."]}}